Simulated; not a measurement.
{"formula": "Ca2Pd2Bi3", "space_group": "C2/m", "property": "relaxed structure and formation energy", "method": {"name": "r²SCAN+rVV10", "program": "dft"}, "notes": ["A learned potential took the relaxation's first steps, and DFT finished it. No distortion of lower symmetry was looked for, except any that an order of spins or orbitals brings, so the crystal may be unstable against one.", "The values with spin–orbit coupling rest on a further run, with no atom moved. All the others leave it out. In our tests on four compounds of Pb, formation energies lay 0.12 eV per atom below measured enthalpies on average without the coupling, and 0.03 below with it.", "The hull is built from a list of measured and predicted phases of these elements, in the same method. Most of those were relaxed by a learned potential and then loosely by DFT, which in a few left the potential's cell as it was.", "In our tests the cohesive energies of 22 transition metals missed by 0.4 eV per atom on average, and a compound carries its elements' errors in proportion.", "Without spin–orbit coupling, which lowers free atoms of Tl, Pb, Bi and Po, the cohesive energy is too high.", "The states at the Fermi level are averaged over about 0.1 eV.", "A label such as Bi1 counts that element's sites, in the structure's order.", "The formation energy is relative to fcc Ca, fcc Pd (ferromagnetic in r²SCAN+rVV10, unlike the real metal; the moments lower that metal by about 10 meV per Pd atom) and rhombohedral Bi.", "Our list of phases has no other structure of this formula, so none was compared."], "structure": {"cell": {"a": 11.062, "b": 4.356, "c": 7.87, "beta": 110.23}, "sites": [["Ca", "4i", 0.3495, 0, 0.1957], ["Pd", "4i", 0.349, 0, 0.7676], ["Bi", "2a", 0, 0, 0], ["Bi", "4i", 0.1249, 0, 0.453]], "relaxed_in": "r²SCAN+rVV10", "before_relaxation": {"source": "a calculated one from the Alexandria database", "space_group": "C2/m", "cell": {"a": 11.17, "b": 4.397, "c": 8.018, "beta": 110.02}, "sites": [["Ca", "4i", 0.3491, 0, 0.1944], ["Pd", "4i", 0.3479, 0, 0.7698], ["Bi", "2a", 0, 0, 0], ["Bi", "4i", 0.1261, 0, 0.4513]]}}, "values": {"formation_energy_eV_per_atom": -0.586, "energy_above_hull_meV_per_atom": 131, "cohesive_energy_eV_per_atom": 3.58, "band_gap_eV": 0.0, "states_at_fermi_level_per_eV_per_atom": 0.44, "unenhanced_sommerfeld_coefficient_mJ_per_K2_per_mol_of_atoms": 1.03, "density_g_per_cm3": 8.59, "volume_Å3_per_atom": 25.42, "magnetic_order": "none", "formation_energy_with_spin_orbit_eV_per_atom": -0.553, "band_gap_with_spin_orbit_eV": 0.0, "states_at_fermi_level_with_spin_orbit_per_eV_per_atom": 0.44, "dimensions_of_bonding": 3, "is_polar": false, "nearest_neighbours_Å": {"Pd–Bi": 2.83, "Ca–Pd": 3.18}, "neighbours": {"Ca": "4 Pd (2 at 3.18, 1 at 3.25 and 1 at 3.37 Å), 8 Bi at 3.41 to 3.72 Å and 2 Ca at 3.79 Å", "Pd": "5 Bi (1 at 2.83, 2 at 2.86 and 2 at 2.96 Å) and 4 Ca (2 at 3.18, 1 at 3.25 and 1 at 3.37 Å)", "Bi1": "4 Pd at 2.96 Å, 2 Bi at 3.35 Å and 6 Ca (4 at 3.41 and 2 at 3.63 Å)", "Bi2": "3 Pd (1 at 2.83 and 2 at 2.86 Å), 4 Bi (1 at 3.10, 1 at 3.35 and 2 at 3.40 Å) and 5 Ca (2 at 3.45, 1 at 3.71 and 2 at 3.72 Å)"}, "lowest_mixture_of_other_formulas": [{"formula": "CaPdBi", "space_group": "Pnma", "share_of_atoms": 0.508, "formation_energy_eV_per_atom": -0.823, "structure_is_from": "the Materials Project"}, {"formula": "Ca3Pd4Bi8", "space_group": "Pbam", "share_of_atoms": 0.436, "formation_energy_eV_per_atom": -0.562, "structure_is_from": "the Materials Project"}, {"formula": "Ca11Bi10", "space_group": "I4/mmm", "share_of_atoms": 0.056, "formation_energy_eV_per_atom": -0.98, "structure_is_from": "the Materials Project"}], "energy_above_that_mixture_meV_per_atom": 131}, "notes_on_the_results": {"notes": ["No lower state came from starting with parallel or opposed spins."], "on_the_method": {"known_error": "On compounds with a large volume per atom in our tests, it missed measured formation enthalpies by 0.06 eV per atom and volumes by 1.7% on average. Its competing phases and elements may have used any of our builds. Put on one zero, their energies agreed within 0.13 meV per atom in nine of ten, but about one magnetic run in fifty ended in another state."}}, "run_times": {"relaxation_and_ground_state": ["The learned potential PET-MAD, first guess at the structure, which DFT may not use (7 atoms): 13 s on 4 vCPUs (AMD EPYC).", "r²SCAN+rVV10 single point, 2 runs (7 atoms): 10 s (50 k-points, spin-polarised) and 11 s (192 k-points, light settings) on 4 vCPUs (AMD EPYC).", "r²SCAN+rVV10 single point, 8 runs: from 6 s (7 atoms, 192 k-points, spin-polarised, light settings) to 19 s (14 atoms, 96 k-points, spin-polarised, light settings) on 16 vCPUs, summing to 87 s.", "r²SCAN+rVV10 relaxation (7 atoms, 240 k-points, 6 steps): 13 s on 16 vCPUs (AMD EPYC).", "r²SCAN+rVV10 single point with band energies (7 atoms, 240 k-points, bands at 369 k-points): 11 s on 16 vCPUs (AMD EPYC).", "r²SCAN+rVV10 single point with density of states (7 atoms, 135 k-points, 1,080-point k-mesh for the density of states): 8 s on 16 vCPUs (AMD EPYC).", "r²SCAN+rVV10+SOC single point with density of states (7 atoms, 135 k-points, 1,080-point k-mesh for the density of states): 62 s on 16 vCPUs (AMD EPYC).", "Together these used 51 vCPU-minutes."]}}